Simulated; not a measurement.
{"formula": "YAuGe", "space_group": "P6_3mc", "property": "sound speeds, the Debye temperature, and rough estimates of the thermal conductivity", "method": {"name": "Christoffel's equation for sound, starting from the crystal as relaxed in r²SCAN+rVV10", "program": "dft", "run_in": "r²SCAN+rVV10", "by_quantity": ["Debye temperature, longitudinal speed of sound, transverse speed of sound: r²SCAN+rVV10, from the elastic constants"], "in_general": "The elastic constants, from strained cells in the ground state's own method, give the speeds and the Debye temperature. Cahill's model gives the conductivity of a glass, and Slack's formula a rough one for the crystal, with no scattering calculated and the anharmonicity guessed from Poisson's ratio. In our test on 51 measured crystals, with r²SCAN's elastic constants, Slack's was typically off by a factor of 2.6, either way. The ground state's own program gives the stresses. Our own scripts fit the elastic constants to them, and apply the published formulas."}, "structure": {"cell": {"a": 4.412, "c": 7.349}, "sites": [["Y", "2a", 0, 0, 0], ["Au", "2b", "1/3", "2/3", 0.2157], ["Ge", "2b", "1/3", "2/3", 0.7915]], "relaxed_in": "r²SCAN+rVV10", "starting_structure": "a measured one from the Crystallography Open Database"}, "values": {"longitudinal_sound_speed_of_a_polycrystal_in_km/s": 4.26, "shear_sound_speed_of_a_polycrystal_in_km/s": 2.33, "Debye_mean_of_the_sound_speeds_in_km/s": 2.59, "highest_sound_speed_in_any_direction_in_km/s": 4.52, "lowest_sound_speed_in_any_direction_in_km/s": 2.09, "acoustic_impedance_of_a_polycrystal_in_MRayl": 41.0, "Debye_temperature_from_the_elastic_constants_in_K": 281, "least_lattice_thermal_conductivity_at_300_K_by_Cahill's_model_in_W/(m_K)": 0.62, "lattice_thermal_conductivity_at_300_K_by_Slack's_formula_in_W/(m_K)": null}, "notes_on_the_results": {"notes": ["Sound, from the elastic constants by the DFT code's r²SCAN+rVV10: in a polycrystal 4.26 km/s lengthwise and 2.33 in shear, from a bulk modulus of 105 GPa, a shear modulus of 52.3 GPa and a density of 9.61 g/cm³. Its acoustic impedance is 41.0 MRayl.", "The three waves' speeds in km/s are 4.52, 2.55 and 2.26 along a; 3.56, 2.55 and 2.55 along c. Over all directions they range from 2.09 to 4.52.", "Debye temperature: 281 K, from a mean speed of 2.59 km/s, which is over the single crystal's directions and weights the slowest waves most.", "Cahill's model gives 0.62 W/(m K) at 300 K for the conductivity that its lattice would have as a glass, which is roughly the least that it could have.", "In r²SCAN+rVV10 it is a metal, whose electrons carry and scatter heat, so Slack's estimate is left out."]}, "run_times": {"this_calculation": ["r²SCAN+rVV10 relaxation in a fixed cell for the elastic constants, 4 runs (6 atoms, 2,025 k-points): from 25 s (4 steps) to 1.9 min (6 steps) on 16 vCPUs (AMD EPYC), summing to 4.5 min."]}}